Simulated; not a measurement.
{"formula": "Ca6MnN5", "space_group": "P6_3/mcm", "property": "band gap and magnetic moments under pressure", "method": {"name": "r²SCAN, from cells of slightly less and more volume with the shape and atoms relaxed, at 0 K", "program": "dft", "known_error": "In our tests of r²SCAN on nine mostly stiff crystals without moments, the gap's dE/d ln V was on average 1.0 eV from the measured one and its dE/dP 7 meV per GPa, though a soft crystal's error per GPa can be many times that, and those tests say nothing of a magnet's slopes."}, "notes": ["The remaining notes are on the crystal's structure and ground state.", "r²SCAN can choose the wrong magnetic order, or give one to a crystal that really has none."], "caution": "Some of these results are doubtful; see the notes after them.", "values": {"gap_slope_with_pressure_meV_per_GPa": 4.3, "gap_slope_with_log_volume_eV": -0.36, "least_direct_gap_slope_with_log_volume_eV": -0.36, "log_moment_slope_with_log_volume": 0.36, "hydrostatic_bulk_modulus_GPa": 83.9}, "structure": {"cell": {"a": 6.193, "c": 12.26}, "sites": [["Ca", "12k", 0.396, 0, 0.1189], ["Mn", "2a", 0, 0, 0.25], ["N", "4d", "1/3", "2/3", 0], ["N", "6g", 0.7142, 0, 0.25]], "relaxed_in": "r²SCAN", "starting_structure": "a calculated one from the Materials Project"}, "ground_state": {"method": "r²SCAN", "program": "dft", "energy_above_hull_meV_per_atom": 0, "band_gap_eV": 1.32, "magnetic_order": "antiferromagnetic"}, "notes_on_the_results": {"notes": ["With 2% less and more volume (steps of 0.02 in ln V), and the shape and atoms relaxed, in the same magnetic order, the pressure changes by +1.75 and −1.61 GPa, which is a bulk modulus of 83.9 GPa. Each 1% of volume changes a by 0.33% and c by 0.34%.", "The r²SCAN gap changes by +7 meV when squeezed and by −8 meV when stretched, so dE/d ln V is −0.36 eV and dE/dP is 4.3 meV per GPa.", "The gap stays direct, so the least direct gap has nearly the same slope.", "The integral of the spin density's size, which is 0.22 μB per atom, changes by −0.72% when squeezed and by +0.74% when stretched, so d ln m/d ln V is 0.36.", "A slope of under 1 eV in the volume is within the method's error, so even its sign is unsure.", "The remaining notes are on the crystal's structure and ground state.", "Without a U, the gap in r²SCAN of a compound with moments on an open d shell can be several times too narrow."]}, "run_times": {"this_property": ["r²SCAN relaxation in a fixed cell, 6 runs (48 atoms, 54 k-points, spin-polarised): from 46 s (2 steps) to 68 s (4 steps) on 16 vCPUs (AMD EPYC), summing to 5.5 min.", "r²SCAN single point with band energies, 3 runs (48 atoms, 54 k-points, bands at 20 k-points, spin-polarised): 50 to 80 s each on 16 vCPUs (AMD EPYC), summing to 3.1 min.", "Together these used 2.3 vCPU-hours."]}}